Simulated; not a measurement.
{"formula": "Y2InPb3", "space_group": "Cmmm", "property": "electric field gradients and quadrupole couplings", "method": {"name": "r²SCAN", "program": "dft", "known_error": "In our tests on 74 crystals, 83 quadrupole couplings of various elements lay typically 10% from the measured ones, and within 25% four times in five, though small ones can be far off."}, "notes": ["The gradients are for atoms at rest. Vzz is the tensor's principal value of largest size. A coupling is the size of eQVzz/h, for the isotope's tabulated quadrupole moment Q (Stone, IAEA, INDC(NDS)-0833, 2021). A site's number counts its element's sites in the structure's order.", "Spin–orbit coupling is left out, which can move the gradients at and beside In and Pb. In our tests it moved some heavy elements' by next to nothing, and Bi's in Bi₂Se₃ by over half.", "We haven't compared a gradient at Pb1 and Pb2 with measurement, so the known error doesn't cover it."], "caution": "Some of these results are doubtful; see the notes after them.", "structure": {"cell": {"a": 4.518, "b": 15.781, "c": 4.636}, "sites": [["Y", "4i", 0, 0.3517, 0], ["In", "2c", 0.5, 0, 0.5], ["Pb", "2a", 0, 0, 0], ["Pb", "4j", 0, 0.1759, 0.5]], "relaxed_in": "r²SCAN", "starting_structure": "a calculated one from the Alexandria database"}, "values": {"sites": {"Y": {"Vzz_1e21_V_per_m2": 1.62, "asymmetry": 0.36}, "In": {"Vzz_1e21_V_per_m2": 11.0, "asymmetry": 0.21, "Vzz_axis": "along a", "isotope": "115In", "quadrupole_coupling_size_MHz": 206, "highest_NQR_line_MHz": 34.2}, "Pb1": {"Vzz_1e21_V_per_m2": 48.8, "asymmetry": 0.06}, "Pb2": {"Vzz_1e21_V_per_m2": 51.5, "asymmetry": 0.36}}}, "ground_state": {"method": "r²SCAN", "program": "dft", "energy_above_hull_meV_per_atom": 10, "magnetic_order": "none"}, "notes_on_the_results": {"notes": ["By Löwdin's projections, In's p orbital along the axis of Vzz holds 0.54 electrons, and the two across it 0.72 each on average. These counts move charge from anions to cations, so they compare only between sites with like neighbours, and to about 0.03 electron. In our tests an imbalance of under 0.2 electron followed the gradient poorly.", "At Y, Pb1 and Pb2, a coarser mesh of k-points may change the gradient by up to a quarter, or by 0.04 × 10²¹ V/m² where it is small."]}, "run_times": {"this_property": ["r²SCAN single point with electric field gradients, 2 runs (6 atoms): 12 s (1,188 k-points) and 18 s (2,496 k-points) on 16 vCPUs (Intel Xeon).", "r²SCAN single point (6 atoms, 576 k-points): 41 s on 4 vCPUs (Intel Xeon).", "Together these used 11 vCPU-minutes."]}}